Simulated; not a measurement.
{"formula": "CeO2", "space_group": "Fm-3m", "property": "point defect", "of": {"defect": "Cl on O's site"}, "method": {"name": "HSE06 supercell at one k-point, with the atoms relaxed from where r²SCAN left them after a search in PBEsol, and corrected for its size, with r²SCAN's changes of energy in a larger supercell of 117 atoms", "program": "VASP 6.6.1, with our DFT code for the band gap and the permittivities, and pydefect 0.10.1 for the correction", "known_error": "Twenty donors' levels were 0.13 eV from measured ones on average, but the eight deeper than 0.1 eV were 0.3 off and the worst 1.2; those tests had no larger supercell and no relaxation in the hybrid."}, "notes": ["Charges from +1 to −1 were calculated, in a supercell of 60 atoms whose images lie 10.2 Å apart. There, at one mean-value k-point, away from Γ, VASP relaxed eight defect structures with PBEsol, and then, with r²SCAN, the best at each charge that the defect held. A relaxation stops, often at its first step in the second functional, once it is predicted to gain under 4 meV more in the first or 8 meV in the second, and that gain is counted. One that runs out of steps may have up to 50 meV left. The size correction (after Kumagai and Oba) uses a static permittivity of 29.", "Only the nearest neighbours are listed, so longer bonds may be left out.", "The remaining notes are on the crystal's structure and ground state.", "The gap in r²SCAN is typically 20 to 30% too narrow, by our tests."], "caution": "Some of these results are doubtful; see the notes after them.", "structure": {"cell": {"a": 5.438}, "sites": [["Ce", "4a", 0, 0, 0], ["O", "8c", 0.25, 0.25, 0.25]], "relaxed_in": "r²SCAN", "starting_structure": "a measured one from the Crystallography Open Database"}, "values": {"host_band_gap_eV": 3.51, "stable_charges": null, "transition_levels": [{"charges": "+1/0", "above_valence_band_eV": null, "below_conduction_band_eV": null}]}, "ground_state": {"method": "r²SCAN", "program": "our DFT code", "energy_above_hull_meV_per_atom": 0, "magnetic_order": "none"}, "notes_on_the_results": {"notes": ["VASP then relaxed the perfect cell and two of the defect's structures in HSE06, on the same lattice. The perfect cell's atoms hardly moved. The valence-band top is the perfect cell's highest level, moved by r²SCAN's step from its k-point to the true top, and the gap of 3.5 eV is HSE06's by our DFT code.", "The study in r²SCAN has these doubts. An electron traps itself beside it by 0.39 eV, and in the perfect crystal by 0.26 eV, so the defect hardly binds it, and the energy and levels at a charge of 0 aren't counted. The hybrid started only from its structures, so a level beside a charge of 0 isn't settled here either.", "With r²SCAN, VASP also relaxed the states that are stable or nearly so in a larger supercell, of 117 atoms whose images lie 12.8 Å apart, and corrected them likewise. That changed their energies by −0.09 eV at +1 and −0.09 eV at 0. HSE06 wasn't run in that cell, and its energies at those charges are given the same changes.", "As the Fermi level rises through the gap, the defect's charge seems to go from +1 to 0. (+1/0) isn't settled, and came out 3.03 eV above the valence-band top and 0.48 eV below the conduction-band bottom. No negative state was found to be stable in the gap (but no starting structure put a second electron into the first one's distortion).", "Counting from the valence-band top, the study from r²SCAN's energies, in the same gap, has (+1/0) at 3.12 eV. That study's energy at a charge of 0 isn't plain r²SCAN's, whose self-interaction tends to spread a carrier. The trapped electron's energy is taken from its orbital, as calculated in the same structure without that carrier. Not all of that study's levels are settled.", "At a charge of +1, it has 4 Ce at 2.63 Å and 6 O at 2.78 Å, where O had 4 Ce at 2.35 Å and 6 O at 2.72 Å. At a charge of 0, with one unpaired electron and 84% of the atoms' spin on one Ce, it has 4 Ce at 2.61 to 2.67 Å and 6 O at 2.74 to 2.84 Å, where O had 4 Ce at 2.35 Å and 6 O at 2.72 Å.", "The defect's own relaxation in HSE06 gained 0.03 eV at +1 and 0.05 eV at 0. With self-interaction taken out, the study in r²SCAN traps an electron 0.39 eV from the conduction-band bottom, at a charge of 0. Methods can differ by half an eV or more on such a carrier, even on one structure.", "The following capture's numbers are only for information, and aren't settled, since its level isn't. At a charge of 0 the defect can capture a hole from the valence-band top, which frees 3.03 eV. The atoms then move, by 1.3 amu^½ Å in mass-weighted distance, and give 0.73 eV to phonons, so the emission peaks at 2.30 eV. Of that relaxation, 0.22 eV is the correction for the cell's size, mostly for the ions' polarisation beyond it. The motion and its forces are only those within the cell. By the forces that set off that motion, the phonons' mean energy is 63 meV, and so the Huang–Rhys factor is 12. That makes the band 0.51 eV wide at half its height in the cold, and 0.55 eV at 300 K. The two states' parabolas cross 1.8 eV up, which is the classical barrier to capture without light. Any error in HSE06's gap passes into these energies.", "Much of the conduction-band bottom lies on Ce, whose 4f levels r²SCAN misplaces, so the defect's levels are less sure than usual. At a charge of −1 the extra electrons spread widely from each of the search's usual starting structures that settled in PBEsol, whose conduction band lies too low. A DX centre isn't ruled out.", "HSE06 often makes so wide a gap too narrow, by a few tenths of an eV or, in the widest, by over 2 eV, so levels may lie further from one edge or both than is given, and one just inside the true gap may be missed."]}, "run_times": {"this_property": ["Our DFT code, r²SCAN single point (3 atoms, 6×6×6 k-mesh): 2 s on 4 vCPUs (AMD EPYC).", "Our DFT code, HSE06 single point with band energies (3 atoms, 6×6×6 k-mesh, bands at 4 k-points): 15 s on 16 vCPUs (AMD EPYC).", "Our DFT code, r²SCAN single point with band energies (3 atoms, 432 k-points, bands at 4 k-points): 3 s on 4 vCPUs (AMD EPYC).", "Our DFT code, r²SCAN DFPT Γ-point phonons, permittivity and Born charges with their ground state (3 atoms, 7×7×7 k-mesh, 8×8×8 k-mesh for the field's response in a reduced basis, 12×12×12 k-mesh for the sum of the electric susceptibility): 41 s on 4 vCPUs (AMD EPYC).", "pydefect, finite-size charge corrections, 15 runs: 2 to 3 s each on 4 vCPUs, summing to 33 s.", "Its runs, timed or not, include those on the perfect crystal, and the semilocal search for the defect's structures."]}}